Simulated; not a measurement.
{"formula": "KCaCrBr6", "space_group": "P-31c", "property": "magnetic ground state among collinear orders", "method": {"name": "r²SCAN+U+rVV10 (U = 1 eV on Cr)", "program": "dft", "known_error": "On oxides and halides with a U in our tests, it told rightly whether a magnet has a net moment or is an antiferromagnet in 158 of 184, missed measured ordered moments by 0.3 μB on average, and gave an order to 10 of 11 that really have none. Its competing phases and elements may have used any of our builds. Put on one zero, their energies agreed within 0.13 meV per atom in nine of ten, but about one magnetic run in fifty ended in another state."}, "notes": ["The moments are spins alone, and a site's is that within a sphere whose radius is about 0.4 of its atom's shortest bond.", "In our tests on five chlorides and bromides, the gap in r²SCAN with a U was up to 1.5 eV too narrow."], "caution": "Some of these results are doubtful; see the notes after them.", "structure": {"cell": {"a": 7.069, "c": 13.446}, "sites": [["K", "2b", 0, 0, 0], ["Ca", "2c", "1/3", "2/3", 0.25], ["Cr", "2d", "2/3", "1/3", 0.25], ["Br", "12i", 0.0368, 0.3859, 0.6388]], "relaxed_in": "r²SCAN+U+rVV10 (U = 1 eV on Cr)", "starting_structure": "a calculated one from the Alexandria database"}, "values": {"magnetic_order": "ferromagnetic", "kind_of_order_is_decided_in_this_method": false, "net_moment_μB_per_formula_unit": 3.0, "magnetisation_T": 0.12, "site_moments_μB": {"Cr": 2.92}, "list_of_orders": [{"order": "parallel spins", "energy_meV_per_magnetic_atom": 0}, {"order": "spins opposed in none of the Cr–Cr pairs at 7.07 Å and half at 7.86 Å", "energy_meV_per_magnetic_atom": 0.3}, {"order": "spins opposed in 2/3 of the Cr–Cr pairs at 7.07 Å and 1/3 at 7.86 Å", "energy_meV_per_magnetic_atom": 0.6}, {"order": "spins opposed in none of the Cr–Cr pairs at 7.07 Å and all at 7.86 Å", "energy_meV_per_magnetic_atom": 0.6}]}, "ground_state": {"method": "r²SCAN+U+rVV10", "program": "dft", "energy_above_hull_meV_per_atom": 46}, "notes_on_the_results": {"notes": ["By their coarse meshes of k-points, the list's energies can be several meV off.", "The magnetic order is undecided, since the lowest states are too close to rank with confidence. One of them has opposed spins and no net moment, and the values are for another. The spins lie 7.1 Å or more apart and hardly couple, so they would be paramagnetic at all but the lowest temperatures.", "This is the lowest state found from seven collinear starts. The list's distances and energies, per Cr, are from rougher runs with fewer k-points, on the structure relaxed from parallel spins. With the full k-points, and relaxed only where that promised a gain, the best other state lies 0.3 meV per Cr higher. The list leaves out further states, from +0.7 up."]}}